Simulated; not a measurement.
{"formula": "Pt3Al", "space_group": "I4/mcm", "property": "surface energy and work function", "of": {"face": "(1 0 1)", "termination": "Pt, with PtAl at 0.18 Å beneath it as cut"}, "method": {"name": "r²SCAN on a slab", "program": "dft", "known_error": "In our r²SCAN tests, work functions were 0.2 eV too low on average and up to 0.7 (37 faces of 16 crystals), and five elements' mean surface energies within 21% of measurement; compounds' are untested."}, "notes": ["The surface stress is rough: in our test on one face of a metal, it went from 0.8 to 1.9 N/m with the mesh and the thickness.", "The cut breaks 22.9 Pt–Al (2.55 to 2.99 Å) and 22.9 Pt–Pt (2.77 to 2.78 Å) bonds per nm², for the two new faces together.", "The slab is bare and stoichiometric. A learned potential (PET-OMat) chose its cut and starting positions, from which r²SCAN relaxed it. A reconstruction may have been missed, and no other thickness was tried.", "The values leave out spin–orbit coupling."], "values": {"surface_energy_J_per_m2": 1.85, "work_function_eV": 5.15, "tensile_surface_stress_averaged_over_directions_N_per_m": 2.9, "outer_atoms_move_out_from_slab_middle_A": {"Pt": -0.1}}, "structure": {"cell": {"a": 5.469, "c": 7.894}, "sites": [["Pt", "4a", 0, 0, 0.25], ["Pt", "8h", 0.209, 0.709, 0], ["Al", "4b", 0, 0.5, 0.25]], "relaxed_in": "r²SCAN", "starting_structure": "a calculated one from the Materials Project", "slab": {"atoms": 24, "thickness_A": 13.5, "surface_cell": {"a": 5.47, "b": 5.53, "gamma": 119.7}}}, "ground_state": {"method": "r²SCAN", "program": "dft", "energy_above_hull_meV_per_atom": 0, "magnetic_order": "none"}, "run_times": {"this_property": ["The learned potential PET-OMat, first guess at the structure, which DFT may not use (8 atoms): 8 s on 4 vCPUs (Intel Xeon).", "The learned potential PET-OMat, screening and relaxations of candidate slabs, 3 runs (at most 112 atoms): from 24 s (1 face) to 2.3 min (12 faces) on 16 vCPUs, summing to 3.4 min.", "r²SCAN relaxation in a fixed cell, 5 runs (24 atoms, 49 k-points, cell with vacuum): from 55 s (5 steps) to 2.5 min (7 steps) on 16 vCPUs (AMD EPYC), summing to 8.1 min.", "r²SCAN single point, 5 runs (24 atoms, 100 k-points, cell with vacuum): 19 to 63 s each on 16 vCPUs, summing to 3.4 min.", "r²SCAN single point, 3 runs (8 atoms): from 96 s (1,700 k-points) to 2.5 min (1,500 k-points) on 4 vCPUs (Intel Xeon), summing to 6.1 min.", "Together these used 4.4 vCPU-hours.", "These runs were for 5 cuts of its faces together."]}}